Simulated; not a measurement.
{"formula": "Fe2MoAl", "space_group": "Fm-3m", "property": "Bader charges", "method": {"name": "r²SCAN, with Bader's analysis of the density", "program": "our DFT code", "known_error": "In our tests on over 100 crystals, our DFT code's and VASP's mean charges of an element differed by 0.01 e in the median, and by about 0.3 e at most, in perchlorates, where our DFT code's match a calculation with all the electrons."}, "notes": ["A Bader charge is not an oxidation state: in a salt it's usually smaller, and in an alloy it also counts how the atoms share the space.", "Our own script averages the atoms' charges, and gives any maximum of the density on a bond between two like atoms of a non-metal or metalloid to those atoms.", "Electrons between the atoms, as in an electride, count as an atom's unless the density has a maximum there.", "The remaining notes are on the crystal's structure and ground state.", "r²SCAN puts the magnetic metals Cr, Fe and Co too low in energy beside many of their compounds, so one that has been made can seem unstable, most of all where that element is among its competing phases.", "r²SCAN can give a metal moments that are too large, or that the real one lacks, and can choose the wrong order."], "caution": "The crystal's structure or ground state is in some doubt; see the notes after the results.", "structure": {"cell": {"a": 5.921}, "sites": [["Fe", "8c", 0.25, 0.25, 0.25], ["Mo", "4a", 0, 0, 0], ["Al", "4b", 0.5, 0.5, 0.5]], "relaxed_in": "r²SCAN", "starting_structure": "a calculated one from the Materials Project"}, "values": {"mean_charges_e": {"Fe": -0.74, "Mo": 0.04, "Al": 1.44}, "mean_basin_volumes_Å3": {"Fe": 14.3, "Mo": 15.8, "Al": 7.5}}, "ground_state": {"method": "r²SCAN", "program": "our DFT code", "energy_above_hull_meV_per_atom": 99, "magnetic_order": "antiferromagnetic"}, "notes_on_the_results": {"notes": ["The remaining notes are on the crystal's structure and ground state.", "In its magnetic order, a distortion strains the crystal by up to 1.0%, which is averaged out in the structure that is given."]}, "run_times": {"this_property": ["Our DFT code, r²SCAN single point with Bader charges (8 atoms, 864 k-points, spin-polarised): 65 s on 4 vCPUs (AMD EPYC)."]}}